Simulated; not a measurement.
{"step": "Al(CH3)BrCl* → Al(CH3)Br* + Cl*", "face": "Al₃Ti(110)", "about": "Part of a network of reactions for the thermal atomic layer deposition of Al3Ti on itself. The slab was cut from the crystal at rev-vdW-DF2's lattice (a = 3.833, c = 8.610 Å), and is 8.1 Å thick, with its lowest 57% of atoms held and Al outermost. In rev-vdW-DF2 it had the lowest surface energy of 23 endings of 9 low-index faces that aren't polar, each in its smallest cell, at chemical potentials midway between those of the film's equilibria with its two neighbouring solids. In rev-vdW-DF2's tests of this slab with Cl, CO and an adatom, a finer k-mesh than the energies' moved an energy of adsorption by up to 0.03 eV (1.9%), a wider cell (where the site was the same) by 0.007 eV (0.5%), and more held layers by 0.07 eV (4.5%), where the percentages are of those energies' mean size.", "method": "Plane-wave PAW DFT in our DFT code. rev-vdW-DF2 made the structures and vibrations, from starts that learned potentials proposed, and r²SCAN+rVV10, optB88-vdW and RPBE are single points on those structures. optB88-vdW is close kin to rev-vdW-DF2, so their agreement shows little, and RPBE has no dispersion, so it binds large fragments too weakly. A star marks what is adsorbed. Each fragment is alone in its cell on a clean face, where a film that grows is crowded and rough. Energies are electronic, with no zero-point energy unless they say so. The slab is Al66Ti18, with its lowest 48 atoms held, in a cell of 1.40 nm² by 25 Å, with a dipole correction. Its k-mesh is 2×2 shifted for structures and 3×3 shifted for energies, which are extrapolated from a Gaussian smearing of 0.2 eV. Each energy had a search for lower electronic states. rev-vdW-DF2's also tested for a magnet, and the other methods have spin only where it found one. Wavenumbers are with the slab held still, so by the reduced mass the stretch of a bond to one of its atoms is too low, by up to about half where that atom is much the lighter. Reactants and products are each at their lowest found, and apart, from runs that aren't among those timed here. Free molecules and solids were relaxed in rev-vdW-DF2 too, in cells and meshes of their own, and each method has one cutoff for them and the slab. Atoms count as bonded within 1.22 times the sum of their covalent radii plus 0.1 Å, and hollows of different stacking aren't told apart.", "search": "The learned potential PET-MAD began 18 scans and 40 guesses with the bonds half made, and refined the lowest, which it also tried at 24 other places. Another learned potential climbed from 32 copies of the lowest tops. DFT tried 3 of the lowest paths, and a lower one may exist. Moves between sites and conformers are taken to be faster than the step. One calculator jumped between all these structures, which is the likely cause of any warning on its trajectory's energy.", "known_errors": ["Against 15 barriers of small molecules on Ru, Rh, Ir and NiAl, derived from measurements (three are those of functionals that match molecular beams, one of them RPBE), the mean absolute error was 0.41 eV (46% of the mean size) in rev-vdW-DF2, 0.50 (55%) in r²SCAN+rVV10, 0.35 (39%) in optB88-vdW and 0.16 (18%) in RPBE. On average rev-vdW-DF2 put the 7 from the gas 0.56 eV (77%) too low, the 5 splittings on the surface 0.29 eV (31%) too low and the 3 recombinations 0.28 eV (22%) too high. In rev-vdW-DF2, 29 differences between them of over 0.2 eV (0.87 on average) were 58% off, and 86% had the right sign. So rev-vdW-DF2 missed our pass mark (0.2 eV and 25%, with differences under 50% off and 85% right in sign). RPBE met it. Trends between faces are barely tested. No measured case had a halogen, a precursor or a large ligand, or was on Mo or a silicide.", "In all 26 whole reactions that were checked against tabulated enthalpies (of metal halides, carbonyls and RuO₄), all four methods put the way from the gaseous precursor to the film too far uphill, by a mean 1.6 to 1.9 eV a molecule (47% to 57% of the mean size). Their spread doesn't show this error, and how it's shared among the steps is unknown.", "A random 162 steps were searched again on PET-MAD alone, about three times as hard and from another seed. In rev-vdW-DF2 its top was over 0.1 eV lower (about 14% of a typical barrier) in 24, and that much higher in 11. Only 10 of the lower ones were converged saddles that lead to the products, and those were at most 0.5 eV lower.", "As a test of the program alone, VASP made r²SCAN+rVV10 single points on the same structures for 1099 steps of smaller fragments without spin. Its barriers differed from our DFT code's by a mean 0.004 eV (0.6% of their mean size), and by at most 0.03."], "outcome": "The top is a saddle that was converged on DFT's forces, with a negative curvature along its mode. DFT relaxations from its two sides gave the structures before and after it. Those could stop at 0.05 eV/Å, so either may be a shelf and no true minimum.", "top_above_the_reactants_eV": {"rev-vdW-DF2": 0.22, "r²SCAN+rVV10": 0.25, "optB88-vdW": 0.22, "RPBE": 0.2, "range": "0.05 eV, 22% of their mean size (0.03 eV without RPBE)"}, "top_above_the_free_molecule_eV": {"rev-vdW-DF2": -1.6, "r²SCAN+rVV10": -1.67, "optB88-vdW": -1.58, "RPBE": -0.76, "range": "0.91 eV, 65% of their mean size (0.09 eV without RPBE)", "signs": "agree"}, "reaction_energy_eV": {"rev-vdW-DF2": 0.2, "r²SCAN+rVV10": 0.21, "optB88-vdW": 0.22, "RPBE": 0.13, "range": "0.09 eV, 47% of their mean size (0.02 eV without RPBE)", "signs": "agree"}, "rates": {"about": "By transition-state theory, at kT/h over the highest in free energy of the top and the two sides, with no tunnelling, diffusion or count of equivalent paths. Where two fragments meet, a constant is per site, and is to be multiplied by both coverages. The adsorbate's atoms vibrate harmonically on a rigid slab, with imaginary modes and those under 50 cm⁻¹ raised to that, which understates the entropy of what is loosely bound.", "°C": [200, 300, 400], "forward": {"rev-vdW-DF2_zero_point_change_to_the_top_eV": -0.01, "rev-vdW-DF2_prefactor_over_the_top_at_300_°C_per_s": "5.0e+12", "log10_rate_constant_per_s": {"rev-vdW-DF2": [10.5, 10.9, 11.2], "r²SCAN+rVV10": [10.1, 10.6, 10.9], "optB88-vdW": [10.4, 10.8, 11.1], "RPBE": [10.6, 11.0, 11.3], "range": [0.5, 0.4, 0.4], "range_without_RPBE": [0.4, 0.3, 0.3]}}, "backward": {"rev-vdW-DF2_zero_point_change_to_the_top_eV": 0.0, "rev-vdW-DF2_prefactor_over_the_top_at_300_°C_per_s": "2.8e+12", "log10_rate_constant_per_s": {"rev-vdW-DF2": [12.3, 12.3, 12.4], "r²SCAN+rVV10": [12.1, 12.2, 12.2], "optB88-vdW": [12.4, 12.4, 12.4], "RPBE": [11.7, 11.9, 12.0], "range": [0.7, 0.5, 0.4], "range_without_RPBE": [0.3, 0.2, 0.2]}}, "from_the_gas": {"about": "Of an ideal gas that is trapped at every collision, and then either leaves or takes this step, on 15 sites a nm².", "collisions_per_site_and_s_at_10_Pa": [6400.0, 5800.0, 5400.0], "log10_chance_per_collision": {"rev-vdW-DF2": [0.0, 0.0, 0.0], "r²SCAN+rVV10": [0.0, 0.0, 0.0], "optB88-vdW": [0.0, 0.0, 0.0], "RPBE": [0.0, 0.0, -0.1], "range": [0.0, 0.0, 0.1], "range_without_RPBE": [0.0, 0.0, 0.0]}}}, "in_rev-vdW-DF2": {"apart": {"Al(CH3)BrCl*": "Al to 4 Al and 1 Ti; Br to 1 Al; Cl to 1 Al", "Al(CH3)Br*": "Al to 4 Al and 1 Ti; Br to 1 Al", "Cl*": "Cl to 2 Al"}, "along_the_path": {"before": {"eV_against_the_top_on_the_structures_mesh": -0.21, "parting_Al1–Cl7_Å": 2.43, "bonded": "Al to 4 Al and 1 Ti; Br to 1 Al; Cl to 1 Al"}, "top": {"eV_against_the_top_on_the_structures_mesh": 0.0, "parting_Al1–Cl7_Å": 3.32, "bonded": "Al to 4 Al and 1 Ti; Br to 1 Al; Cl to 1 Al"}, "after": {"eV_against_the_top_on_the_structures_mesh": -0.05, "parting_Al1–Cl7_Å": 3.73, "bonded": "Al to 4 Al and 1 Ti; Br to 1 Al; Cl to 2 Al"}}, "at_the_top": {"bonds_to_the_slab_Å": {"Al1–Ti(s)": [2.69], "Al1–Al(s)": [2.84, 2.96, 2.96, 3.01], "Br2–Al(s)": [2.52], "Cl7–Al(s)": [2.27]}, "own_bonds_Å": {"Al1–Br2": 2.59, "Al1–C3": 1.97, "C3–H4": 1.1, "C3–H5": 1.1, "C3–H6": 1.1}, "bader_charge_e": -1.29, "bader_charges_e": {"Al1": 1.05, "Br2": -0.81, "C3": -0.72, "H4": 0.01, "H5": 0.01, "H6": -0.01, "Cl7": -0.83}, "work_function_eV": {"clean": 4.3, "with_it": 4.64}, "d_band_centre_of_the_bonded_atoms_when_clean_eV": 1.23, "largest_move_of_a_slab_atom_Å": 0.11, "wavenumbers_cm-1": "61i 33 51 56 70 75 115 146 158 195 226 249 605 623 653 1166 1388 1395 2919 2997 3009", "structure_Å": "Al1 0.00 0.00 1.43; Br2 1.57 1.70 2.58; C3 -1.04 -0.56 3.01; H4 -0.57 -1.43 3.49; H5 -1.09 0.25 3.74; H6 -2.07 -0.84 2.73; Cl7 2.42 -2.14 2.18; Ti(s) 0.18 -0.07 -1.26; Al(s) -1.21 -2.26 -0.06; Al(s) 1.60 2.10 0.10; Al(s) 1.54 -2.22 0.09; Al(s) -1.20 2.11 -0.06"}}, "notes": ["No barrier was sought between the gas and its adsorbed state."], "run_times": ["a search for a fragment's poses with the learned potential PET-MAD (91 atoms): 524 s on 16 vCPUs (AMD EPYC).", "a search for a step's saddles with the learned potential PET-MAD (91 atoms): 407 s on 16 vCPUs (Intel Xeon).", "rev-vdW-DF2 search for a saddle and its ends in our DFT code, with the learned potential PET-MAD choosing the steps, 2 runs (91 atoms): 187 to 658 s each on 16 vCPUs (AMD EPYC, Intel Xeon).", "rev-vdW-DF2 relaxation of a slab in our DFT code (84 atoms): 22 s on 16 vCPUs (AMD EPYC).", "rev-vdW-DF2 single point on a slab in our DFT code, with a search for lower electronic states, 3 runs (84 to 91 atoms): 16 to 292 s each on 16 vCPUs (AMD EPYC, Intel Xeon).", "r²SCAN+rVV10 single point on a slab in our DFT code, with a search for lower electronic states, 2 runs (84 to 91 atoms): 87 to 90 s each on 16 vCPUs (AMD EPYC).", "optB88-vdW single point on a slab in our DFT code, with a search for lower electronic states, 2 runs (84 to 91 atoms): 23 to 165 s each on 16 vCPUs (AMD EPYC, Intel Xeon).", "RPBE single point on a slab in our DFT code, with a search for lower electronic states, 2 runs (84 to 91 atoms): 21 to 37 s each on 16 vCPUs (AMD EPYC).", "searches for saddles and their ends with a learned potential, and not DFT (91 atoms): 26 s on one shared H100.", "rev-vdW-DF2 force constants of an adsorbate by finite differences in our DFT code, 2 runs (91 atoms): 292 to 454 s each on 16 vCPUs (AMD EPYC, Intel Xeon)."]}